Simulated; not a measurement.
{"formula": "SrCu2Al2", "space_group": "I4/mmm", "property": "optical response and colour of a metal", "method": {"name": "r²SCAN", "program": "dft", "known_error": "In our tests on 21 metals, its reflectance near 633 nm missed the measured one by 4 percentage points in the median, but by 19 to 28 in copper, TiN and AuAl₂, and in an earlier test by 38 in VN."}, "notes": ["The spectrum is that of independent particles, without local fields or spin–orbit coupling. The free electrons' damping isn't calculated, but taken as 0.1 eV. The transitions between bands are smeared by 0.1 eV, and their lifetimes, which would smooth peaks and dips, are left out.", "A reflectance is a flat surface's at normal incidence, and the colour is that of its mirror reflection in daylight. They and ε are means over polarisations. The film is free-standing and has that mean ε, and the sunlight is AM1.5G. The sphere is far smaller than the wavelength, and a value for a range is a mean over photon energy.", "r²SCAN puts the filled d bands of Cu too high, so any transitions from them begin too low, in a true metal by some tenths of an eV.", "The lowest plasmon is taken as the first energy at which ε₁ rises through zero with an ε₂ under 2, or under 5 if that zero is sharp. The strongest peak of energy loss can lie far higher. Over 8 eV ε₁ often grazes zero, so the plasmon can be many eV wide, and another zero could have counted. Its energy hasn't been tested against measurement."], "caution": "The crystal's structure or ground state is in some doubt; see the notes after the results.", "structure": {"cell": {"a": 4.178, "c": 10.954}, "sites": [["Sr", "2a", 0, 0, 0], ["Cu", "4e", 0, 0, 0.3774], ["Al", "4d", 0, 0.5, 0.25]], "relaxed_in": "r²SCAN", "starting_structure": "a calculated one from the Open Quantum Materials Database"}, "values": {"unscreened_plasma_energy_of_free_electrons_eV": 6.11, "least_unscreened_plasma_energy_over_polarisations_eV": 4.86, "polarisation_of_plasmon_and_onset": "across c", "lowest_plasmon_eV": 12.67, "interband_onset_eV": null, "reflectance_percent": {"450 nm": 58, "550 nm": 66, "633 nm": 71, "650 nm": 72}, "permittivity_at_633_nm": {"ε1": -14, "ε2": 14}, "interband_ε2": {"0.5 eV": 35, "0.75 eV": 20, "1 eV": 25, "1.25 eV": 28, "1.5 eV": 22, "2 eV": 13, "3 eV": 7.5, "5 eV": 4.5}, "plasmonic_quality_−ε1/ε2_at_633_nm": 0.97, "colour_CIELAB": {"L*": 86, "a*": -1, "b*": 8, "C*": 8}, "sunlight_absorbed_by_an_opaque_piece_percent": 30, "daylight_through_a_10_nm_film_percent": 32, "width_of_hyperbolic_range_eV": 0.0, "absorption_of_a_small_sphere_in_water_um2_per_um3": {"400 to 700 nm": 25, "700 to 1350 nm": 4.3}, "mean_interband_ε2_from_800_to_2500_nm": 25}, "ground_state": {"method": "r²SCAN", "program": "dft", "energy_above_hull_meV_per_atom": 69, "magnetic_order": "none"}, "notes_on_the_results": {"notes": ["The free electrons' plasma energy is 6.11 eV (6.6 across c and 4.9 along c). The plasmon is given for light polarised across c, where the crystal conducts best. With the transitions between bands, the lowest plasmon lies at 12.67 eV, where that polarisation's ε₁ rises through zero and ε₂, with the free electrons' part, is 0.50.", "Up to 8 eV, the mean ε₂ of the transitions between bands has local peaks of 29 at 1.3 eV and 8.3 at 3.5 eV. For light polarised across c, the ε₂ of the transitions between bands is already over 1 at 0.3 eV, the lowest energy that is looked at, so no onset is given. A clear window, in which it stays under 1 just above the plasmon, is looked for only where the plasmon lies under 5 eV.", "The absorption of a small sphere of it in water has no strong, clear peak between 0.5 and 5 eV, but rises to 119 μm² per μm³ by 5 eV. The sphere's plasmon needs ε₁ near −3.5 and a small ε₂.", "From 0.89 eV to 1.30 eV, ε₁ is negative for one polarisation and positive for another, and that is the widest of several such stretches. But to count as hyperbolic it has to be larger in size than ε₂ in both, and no such range is 0.05 eV wide. Within that stretch it comes nearest at 1.00 eV, where ε is −39 + 29i across c and 12 + 27i along c.", "The remaining notes are on the crystal's structure and ground state.", "Learned potentials relaxed some other structures of this formula and put them higher, and DFT didn't calculate them, so one may still be lower."]}, "run_times": {"this_property": ["r²SCAN single point with independent-particle optics (5 atoms, 800 k-points, 400-point k-mesh for the optics, 63 bands, k·p interpolation between the k-points): 37 s on 4 vCPUs (AMD EPYC)."]}}